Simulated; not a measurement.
{"formula": "Sc4IrAl", "space_group": "F-43m", "property": "Mössbauer parameters", "of": {"nucleus": "193Ir"}, "method": {"name": "r²SCAN", "program": "dft", "known_error": "These runs use the DFT code's usual PAW data, as the ground state did."}, "notes": ["The hyperfine field rests on the calculated magnetic order, leaves out its orbital and dipolar parts, which can be as large, and isn't given as a value. It has hardly been tested at this nucleus, and may be several times off.", "Spin–orbit coupling is left out, which can move the gradients at and beside Ir. In our tests it moved some heavy elements' by next to nothing, and Bi's in Bi₂Se₃ by over half.", "The gradients are those of the magnetic state, whose order, uneven filling of the orbitals or slight distortion can give a site a gradient or an asymmetry that the structure's symmetry forbids."], "caution": "The crystal's structure or ground state is in some doubt; see the notes after the results.", "values": {"sites": {"Ir": {"isomer_shift_mm_per_s": 2.9, "quadrupole_splitting_mm_per_s": 4.63, "Vzz_1e21_V_per_m2": 30.0, "asymmetry": 0, "Vzz_axis": "along ⟨111⟩", "contact_hyperfine_field_T": null}}}, "structure": {"cell": {"a": 12.629}, "sites": [["Sc", "16e", 0.1035, 0.1035, 0.1035], ["Sc", "24f", 0.3098, 0, 0], ["Sc", "24g", 0.5538, 0.25, 0.25], ["Ir", "16e", 0.8911, 0.8911, 0.8911], ["Al", "16e", 0.3302, 0.3302, 0.3302]], "relaxed_in": "r²SCAN", "starting_structure": "a calculated one from the Alexandria database"}, "ground_state": {"method": "r²SCAN", "program": "dft", "energy_above_hull_meV_per_atom": 18, "magnetic_order": "ferromagnetic", "kind_of_order_is_decided_in_this_method": false}, "notes_on_the_results": {"notes": ["The parameters are for atoms at rest. Velocities are for the γ ray of 73 keV. The splitting has the sign of eQVzz, for the ground level's tabulated quadrupole moment Q of +751 mb (Stone, IAEA, INDC(NDS)-0833, 2021).", "At Ir the calculation gives a contact hyperfine field of −13.0 T, counted as positive along the crystal's net spin moment.", "By Löwdin's projections in the DFT code, Ir's d orbitals hold 8.20 electrons, and dxy + dx²−y² − (dxz + dyz)/2 − dz² is −0.04, with z along the axis of Vzz. These counts move charge from anions to cations, so they compare only between sites with like neighbours, and to about 0.03 electron. A positive imbalance makes Vzz more positive, but uneven p orbitals, which aren't counted, often outweigh it.", "The isomer shift is against Ir metal, from the density at the nucleus by a straight line that is fitted to the measured shifts of 7 sites. So few sites make the known error itself unsure, and five of them are complex ions, which we calculated in salts of our own choice.", "The remaining notes are on the crystal's structure and ground state.", "The magnetic order is undecided, since the lowest states are too close to rank with confidence. DFT often gives a metal weak moments that the real one lacks, so this one's may not be real.", "We don't give the band gap with spin–orbit coupling, which is in doubt."]}, "run_times": {"this_property": ["r²SCAN single point with electric field gradients (24 atoms, 7×7×7 k-mesh, spin-polarised): 10 min on 4 vCPUs (Intel Xeon).", "r²SCAN single point with electric field gradients on a coarser k-mesh as a check (24 atoms, 6×6×6 k-mesh, spin-polarised): 7.4 min on 4 vCPUs (Intel Xeon).", "r²SCAN single point (24 atoms, 6×6×6 k-mesh, spin-polarised): 1.8 min on 16 vCPUs (Intel Xeon).", "Together these used 98 vCPU-minutes."]}}